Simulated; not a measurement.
{"formula": "CsZn2CrI8", "space_group": "R-3", "property": "Bader charges", "method": {"name": "r²SCAN+U+rVV10 (U = 1 eV on Cr), with Bader's analysis of the density", "program": "our DFT code", "known_error": "In our tests on over 100 crystals, our DFT code's and VASP's mean charges of an element differed by 0.01 e in the median, and by about 0.3 e at most, in perchlorates, where our DFT code's match a calculation with all the electrons."}, "notes": ["Sites are numbered by element in the order of the structure's list, and are given only where an element's atoms differ by 0.05 e or more.", "A Bader charge is not an oxidation state: in a salt it's usually smaller, and in an alloy it also counts how the atoms share the space.", "Our own script averages the atoms' charges, and gives any maximum of the density on a bond between two like atoms of a non-metal or metalloid to those atoms.", "The values leave out spin–orbit coupling.", "The remaining notes are on the crystal's structure and ground state.", "In our tests on five chlorides and bromides, the gap in r²SCAN with a U was up to 1.5 eV too narrow.", "With spin–orbit coupling a gap in r²SCAN+U+rVV10 is usually too narrow, so it needn't be nearer the real one than the gap without.", "r²SCAN+U+rVV10 can choose the wrong magnetic order, or give one to a crystal that really has none."], "caution": "The crystal's structure or ground state is in some doubt; see the notes after the results.", "structure": {"cell": {"a": 7.075, "c": 30.651}, "sites": [["Cs", "3a", 0, 0, 0], ["Zn", "6c", 0, 0, 0.2442], ["Cr", "3b", 0, 0, 0.5], ["I", "6c", 0, 0, 0.3271], ["I", "18f", 0.0063, 0.3604, 0.2191]], "relaxed_in": "r²SCAN+U+rVV10 (U = 1 eV on Cr)", "starting_structure": "a calculated one from the Alexandria database"}, "values": {"mean_charges_e": {"Cs": 0.85, "Zn": 0.8, "Cr": 1.26, "I": -0.46}, "charges_of_unlike_sites_e": {"I1": -0.52, "I2": -0.44}, "mean_basin_volumes_Å3": {"Cs": 41.5, "Zn": 15.6, "Cr": 11.9, "I": 44.8}}, "ground_state": {"method": "r²SCAN+U+rVV10", "program": "our DFT code", "energy_above_hull_meV_per_atom": 55, "magnetic_order": "ferromagnetic", "kind_of_order_is_decided_in_this_method": false}, "notes_on_the_results": {"notes": ["The remaining notes are on the crystal's structure and ground state.", "The crystal's relaxation moved far from the starting structure.", "The magnetic order is undecided, since the lowest states are too close to rank with confidence. The spins lie 7.1 Å or more apart and hardly couple, so they would be paramagnetic at all but the lowest temperatures."]}, "run_times": {"this_property": ["Our DFT code, r²SCAN+U+rVV10 single point with Bader charges (12 atoms, 128 k-points, spin-polarised): 47 s on 16 vCPUs (Intel Xeon)."]}}